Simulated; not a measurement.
{"material": "amorphous As₃₈Ge₂₂Te₄₀", "family": "selector and phase-change alloys", "design": {"base": "As", "second": "Ge", "second_percent": 22, "third": "Te", "third_percent": 40, "fourth": null, "fourth_percent": 0}, "nominal_atomic_percent": {"As": 38.0, "Ge": 22.0, "Te": 40.0}, "method": "One cell of this glass, which learned potentials quenched from the melt and DFT then relaxed. One cell's values scatter about the glass's. The melts were cooled under a load, which was chosen to bring six trial glasses near their measured densities. So fast a quench leaves more disorder than a real glass has, and the composition may really crystallise or unmix. VASP then calculated the cells in r²SCAN+rVV10 at one k-point, without spin. A cell counts as relaxed if no force is over 0.15 eV/Å. A learned potential proposes how the ions follow a strain or a field, and directions in which it slides are pinned. That can leave one cell's modulus a fifth too high. The moduli are Voigt's averages, an upper bound. Neighbours are counted within 0.4 Å of the sum of their covalent radii but not across four-membered rings, and their means are over the atoms. The mean bond length averages each kind of bond's median. The formation energy is from the elements' crystals and molecules, whose runs had their own cutoff and k-meshes, with no correction. The electrons' responses are plain r²SCAN's. The spectrum is of independent electrons on a finer mesh, with the empty bands raised by HSE06's shift. Tauc's line is fitted where α is 100,000 to 400,000 per cm. The index is at 1550 nm, from that spectrum alone. The index leaves out the defects' absorption, below the Tauc gap or under 0.25 eV in r²SCAN. A nearly gapless cell's index can be a fifth from the others'.", "check_against_measurements": {"summary": "Against measurements on chalcogenide films and glasses, this method's mean error, and its root-mean-square error in a change, were: density 3% low and 4% (32 cases, and 1 with no value); Young's modulus 14% low and 20% (32 cases); index 7% high and 11% (18 cases); dielectric constant κ 4% high and 24% (8 cases, and 2 with no value); Tauc gap 22% low and 29% (27 cases). Over amorphous materials of all sorts, they were 1% high and 2% for 50 bond lengths, and 1% high and 13% for 53 coordination numbers. Between like materials the Tauc gap did no better than predicting no change. There were too few cases to judge dielectric constant κ. No formation energy or thermal conductivity was compared.", "properties": {"density": {"bar": "met", "least_change_taken_as_resolved": "10%"}, "Young's modulus": {"bar": "missed, with an error in a change of 20%, against a bar of 13% and 44% for predicting no change", "least_change_taken_as_resolved": "22%"}, "refractive index": {"bar": "missed, with an error in a change of 11%, against a bar of 3.5% and 22% for predicting no change", "least_change_taken_as_resolved": "13%"}, "mean bond length": {"bar": "missed, with an error in a change of 2.7% among films, against a bar of 2% and 22% for predicting no change", "least_change_taken_as_resolved": "4%"}, "mean coordination number": {"bar": "missed, with an error in a change of 13% (15% among films), against a bar of 10% and 69% for predicting no change", "least_change_taken_as_resolved": "17%"}}, "failed": {"Tauc gap, between like materials": "an error in a change of 29%, against a bar of 9% and 24% for predicting no change"}}, "atoms_in_the_cell": {"As": 38, "Ge": 22, "Te": 40}, "density_g_per_cm3": 5.173, "youngs_modulus_gpa": 20.251, "mean_coordination": 2.84, "mean_bond_length_angstrom": 2.592, "formation_energy_ev_per_atom": 0.082, "bulk_modulus_gpa": 17.028, "shear_modulus_gpa": 7.778, "failures": [], "structure_from_the_learned_potential": {"cubic_cell_side_angstrom": 14.529, "positions_angstrom": {"As": [[10.13, 0.414, 10.824], [8.57, 1.74, 13.869], [1.617, 5.222, 6.303], [7.433, 1.86, 8.22], [13.669, 1.189, 4.708], [2.732, 10.541, 6.16], [9.517, 7.659, 5.605], [10.205, 2.333, 4.62], [12.652, 1.884, 13.681], [13.845, 11.78, 4.852], [8.68, 0.469, 5.137], [1.556, 5.886, 2.799], [4.288, 9.983, 14.255], [9.598, 12.653, 2.85], [6.885, 5.513, 13.406], [8.425, 13.106, 0.73], [4.577, 13.753, 0.079], [10.515, 5.452, 2.717], [8.109, 4.231, 5.683], [8.958, 7.266, 3.18], [1.18, 7.568, 6.892], [3.044, 11.229, 10.615], [8.782, 3.949, 8.058], [12.262, 13.653, 4.743], [6.167, 13.051, 1.897], [11.785, 13.616, 2.289], [14.14, 9.295, 9.337], [2.58, 2.301, 5.047], [14.521, 4.994, 4.481], [10.942, 9.725, 11.679], [6.892, 2.078, 5.795], [2.996, 8.238, 5.321], [1.166, 0.447, 5.985], [8.306, 12.043, 10.094], [9.196, 0.246, 7.566], [2.924, 11.902, 0.386], [13.325, 7.168, 4.847], [10.375, 5.276, 0.271]], "Ge": [[5.016, 10.657, 11.998], [10.55, 2.172, 12.466], [1.242, 5.626, 10.539], [12.825, 10.957, 10.667], [7.823, 4.439, 11.421], [1.852, 2.546, 12.748], [7.791, 9.701, 9.576], [1.77, 9.128, 10.531], [11.906, 12.542, 8.81], [1.941, 12.125, 12.663], [4.463, 10.76, 8.018], [7.555, 12.98, 7.913], [6.884, 5.881, 3.247], [12.405, 6.996, 2.558], [0.042, 8.603, 14.157], [9.708, 10.09, 2.644], [13.351, 14.305, 12.413], [6.144, 10.738, 1.124], [1.28, 13.159, 4.236], [2.214, 2.559, 8.897], [8.276, 3.988, 0.217], [3.169, 0.714, 1.521]], "Te": [[1.47, 8.505, 3.19], [4.093, 2.741, 7.171], [0.744, 14.312, 1.922], [5.868, 5.696, 5.622], [8.812, 7.225, 13.899], [14.053, 11.268, 13.091], [2.36, 0.081, 11.844], [3.44, 11.761, 3.976], [8.326, 11.301, 6.072], [0.188, 4.107, 8.224], [4.445, 0.992, 3.77], [10.142, 8.555, 9.457], [14.242, 12.055, 7.464], [8.394, 10.572, 14.378], [2.061, 7.557, 12.594], [14.145, 5.73, 1.023], [10.432, 4.461, 11.227], [6.393, 12.864, 11.684], [5.909, 9.286, 3.285], [6.203, 8.486, 11.217], [2.93, 3.123, 0.527], [11.943, 9.247, 1.29], [13.28, 6.946, 10.135], [3.513, 3.568, 10.963], [6.921, 5.422, 9.192], [7.072, 3.417, 2.41], [11.192, 9.584, 5.003], [12.067, 2.237, 6.503], [11.384, 5.886, 6.159], [5.019, 13.355, 7.654], [12.601, 0.488, 9.826], [6.945, 1.992, 11.833], [12.369, 7.69, 12.769], [10.832, 13.263, 12.719], [2.928, 7.331, 8.915], [1.436, 0.071, 8.839], [11.217, 1.683, 2.249], [5.109, 7.085, 1.809], [6.675, 9.382, 7.155], [14.049, 3.622, 12.192]]}}, "structure_relaxed_by_dft": {"cubic_cell_side_angstrom": 14.526, "positions_angstrom": {"As": [[10.082, 0.229, 10.884], [8.6, 1.681, 13.985], [1.694, 5.097, 6.294], [7.53, 1.881, 8.245], [13.698, 1.375, 4.56], [2.651, 10.496, 6.246], [9.454, 7.678, 5.542], [10.15, 2.48, 4.535], [12.73, 1.907, 13.558], [13.912, 11.903, 4.784], [8.609, 0.601, 5.012], [1.583, 5.991, 2.855], [4.255, 10.084, 14.207], [9.626, 12.647, 2.93], [6.898, 5.507, 13.546], [8.48, 13.104, 0.74], [4.647, 13.904, 14.517], [10.561, 5.497, 2.759], [8.061, 4.479, 5.783], [8.873, 7.243, 3.113], [1.316, 7.448, 6.945], [3.059, 11.128, 10.539], [8.789, 4.034, 8.139], [12.331, 13.791, 4.738], [6.144, 13.093, 1.809], [11.786, 13.656, 2.313], [14.239, 9.161, 9.303], [2.751, 2.37, 5.02], [14.52, 5.033, 4.505], [10.878, 9.649, 11.547], [6.922, 2.25, 5.845], [3.036, 8.238, 5.311], [1.145, 0.659, 5.935], [8.358, 12.011, 9.923], [9.215, 0.235, 7.401], [2.962, 12.067, 0.296], [13.338, 7.275, 4.901], [10.445, 5.231, 0.313]], "Ge": [[5.051, 10.634, 11.93], [10.531, 2.052, 12.48], [1.397, 5.445, 10.569], [12.823, 10.834, 10.574], [7.698, 4.345, 11.541], [1.69, 2.604, 13.183], [7.838, 9.649, 9.448], [1.876, 8.983, 10.528], [11.899, 12.412, 8.709], [1.88, 12.036, 12.568], [4.422, 10.759, 8.086], [7.541, 12.973, 7.743], [6.799, 5.833, 3.23], [12.436, 7.078, 2.593], [14.447, 8.624, 14.082], [9.762, 10.105, 2.712], [13.3, 14.245, 12.363], [6.138, 10.747, 1.097], [1.368, 13.317, 4.284], [2.296, 2.425, 9.001], [8.327, 3.955, 0.328], [3.346, 0.911, 1.559]], "Te": [[1.398, 8.619, 3.293], [4.205, 2.684, 7.243], [0.909, 14.447, 1.918], [5.695, 5.707, 5.583], [8.922, 7.152, 13.828], [13.884, 11.251, 13.025], [1.741, 0.002, 11.794], [3.53, 11.893, 4.251], [7.979, 11.348, 5.718], [0.26, 3.91, 8.173], [4.545, 0.81, 3.872], [10.161, 8.434, 9.299], [14.254, 11.921, 7.403], [8.419, 10.601, 14.395], [2.07, 7.467, 12.639], [14.192, 5.766, 1.078], [10.299, 4.315, 11.22], [6.481, 12.812, 11.571], [5.932, 9.268, 3.255], [6.318, 8.483, 11.218], [3.095, 3.427, 0.908], [11.983, 9.316, 1.282], [13.249, 6.865, 10.041], [3.412, 3.502, 11.179], [6.842, 5.338, 9.287], [7.018, 3.316, 2.464], [11.18, 9.624, 5.071], [12.088, 2.384, 6.376], [11.347, 5.919, 6.084], [4.985, 13.37, 7.741], [12.513, 0.362, 9.797], [6.822, 1.92, 12.11], [12.332, 7.598, 12.634], [10.733, 13.022, 12.755], [3.091, 7.226, 8.922], [1.39, 14.456, 8.843], [11.268, 1.737, 2.226], [5.078, 7.116, 1.733], [6.589, 9.373, 7.072], [13.938, 3.87, 12.204]]}}, "run_times": ["melt and quench on a learned NEP in LAMMPS, and an anneal on PET-MAD-S 1.6, 6 runs (100 atoms): 769 to 1,547 s each on 4 vCPUs (AMD EPYC, Intel Xeon).", "r²SCAN+rVV10 relaxation in VASP, 6 runs (100 atoms): 357 to 1,371 s each on 16 vCPUs (AMD EPYC, Intel Xeon).", "r²SCAN response to a field in VASP, 4 runs (100 atoms): 1,432 to 3,310 s each on 16 vCPUs (AMD EPYC, Intel Xeon).", "r²SCAN+rVV10 force constants in VASP, 4 runs (100 atoms): 631 to 1,689 s each on 16 vCPUs (AMD EPYC).", "r²SCAN+rVV10 elastic constants in VASP, 6 runs (100 atoms): 750 to 1,294 s each on 16 vCPUs (AMD EPYC, Intel Xeon).", "HSE06 levels in VASP, 4 runs (100 atoms): 209 to 345 s each on 16 vCPUs (AMD EPYC, Intel Xeon).", "r²SCAN optical spectrum in VASP, 4 runs (100 atoms): 377 to 693 s each on 16 vCPUs (AMD EPYC, Intel Xeon)."]}